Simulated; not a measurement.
{"formula": "Ba2ScSbO6", "space_group": "Fm-3m", "property": "spin–orbit splittings at the band edges", "method": {"name": "r²SCAN with spin–orbit coupling", "program": "dft", "known_error": "In our tests on 11 semiconductors with no atom heavier than tellurium, r²SCAN's split-off energies were typically 5% under the measured ones (in Carrier and Wei, arXiv:cond-mat/0403409), while its gaps are usually too narrow, and its spin splittings have had only one test against measurement (Sakano et al., arXiv:1205.3005)."}, "notes": ["The bands, and so the gap, were made self-consistent with spin–orbit coupling, with no atom moved.", "The crystal has an inversion, which with time reversal keeps every level twofold, so no band's spins are split.", "The remaining notes are on the crystal's structure and ground state.", "The gap in r²SCAN is typically 20 to 30% too narrow, by our tests."], "structure": {"cell": {"a": 8.222}, "sites": [["Ba", "8c", 0.25, 0.25, 0.25], ["Sc", "4a", 0, 0, 0], ["Sb", "4b", 0.5, 0.5, 0.5], ["O", "24e", 0.257, 0, 0]], "relaxed_in": "r²SCAN", "starting_structure": "a calculated one from the Materials Cloud three-dimensional crystals database, as copied in the data set Massive Atomic Diversity"}, "values": {"r²SCAN_gap_without_the_coupling_eV": 4.19, "r²SCAN_gap_with_the_coupling_eV": 4.19, "valence_top_at": "Γ", "conduction_bottom_at": "X", "valence_split_off_energy_eV": 0.018, "valence_spin_splitting_meV": 0, "valence_spin_splitting_coefficient_α_eV_Å": 0, "conduction_spin_splitting_meV": 0, "conduction_spin_splitting_coefficient_α_eV_Å": 0}, "measured": ["Measured: band gap 4.2 eV (powder, diffuse reflectance)."], "ground_state": {"method": "r²SCAN", "program": "dft", "energy_above_hull_meV_per_atom": 0, "magnetic_order": "none"}, "notes_on_the_results": {"notes": ["Without the coupling, the valence edge at Γ is a threefold level. With it, the edge there is fourfold, counting spins, and a twofold level lies 18 meV lower, which is the split-off energy.", "Without the coupling, the conduction edge isn't a threefold level that lies clear of the other bands, so it gets no split-off energy."]}, "run_times": {"this_property": ["r²SCAN+SOC single point with band energies (10 atoms, 4×4×4 k-mesh, with a search for the band edges): 14 s on 16 vCPUs (AMD EPYC)."]}}